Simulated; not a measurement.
{"formula": "C18H24N6O6S2", "space_group": "P-1", "property": "refractive index and optical absorption", "method": {"name": "r²SCAN+rVV10 by independent particles, moved to HSE06's gap, without excitons, local fields, phonons or spin–orbit coupling", "program": "dft", "known_error": "In our tests on three crystals of molecules or rare-gas atoms the refractive index was 6 to 9% too high, partly because their relaxed cells are denser than the measured ones."}, "notes": ["Local fields, which are strong in a molecule or a molecular ion, would lower the index most along its bonds, and can halve the birefringence, though they hardly changed a carbonate's.", "The onsets rest on HSE06's gap, which is too narrow in such crystals, and leave out excitons, which lower a real edge and so take back much of that error, or reverse it. In our two tests, that gap lay 0.3 and 0.4 eV above the measured edge of absorption.", "Coordinates of k are in the reciprocal axes of the conventional cell.", "The remaining notes are on the crystal's structure and ground state.", "In a crystal of molecules, the gap in r²SCAN+rVV10 was typically 35 to 45% narrower than by G₀W₀ in our tests."], "values": {"refractive_index_at_long_wavelengths": 1.74, "electronic_permittivity": 3.01, "refractive_index_at_589_nm": 1.78, "refractive_index_at_589_nm_by_polarisation": {"at 16° from b": 1.63, "at 19° from a": 1.81, "at 13° from c": 1.91}, "birefringence_at_long_wavelengths": 0.22, "birefringence_at_589_nm": 0.273, "abbe_number": 19, "onset_of_direct_absorption_at_1_per_μm_eV": 3.82, "onset_above_band_gap_eV": 0.0, "onset_of_direct_absorption_at_10_per_μm_eV": 3.97, "direct_absorption_at_589_nm_per_μm": 0, "efficiency_of_an_ideal_solar_cell_0.5_μm_thick_by_direct_absorption_percent": 0.2}, "structure": {"cell": {"a": 6.075, "b": 7.158, "c": 12.88, "alpha": 75.59, "beta": 83.11, "gamma": 84.45}, "sites": [["C", "2i", 0.017, 0.2132, 0.1043], ["C", "2i", 0.0227, 0.9728, 0.6088], ["C", "2i", 0.1794, 0.9527, 0.4307], ["C", "2i", 0.2021, 0.9255, 0.5399], ["C", "2i", 0.2711, 0.4391, 0.4315], ["C", "2i", 0.3251, 0.3832, 0.6239], ["C", "2i", 0.3432, 0.5115, 0.3252], ["C", "2i", 0.397, 0.455, 0.514], ["C", "2i", 0.4537, 0.3991, 0.7016], ["H", "2i", 0.0156, 0.9283, 0.106], ["H", "2i", 0.0409, 0.9521, 0.6937], ["H", "2i", 0.0656, 0.4875, 0.1079], ["H", "2i", 0.1171, 0.3672, 0.4533], ["H", "2i", 0.1688, 0.3151, 0.6459], ["H", "2i", 0.2471, 0.4993, 0.2619], ["H", "2i", 0.2754, 0.0068, 0.1092], ["H", "2i", 0.2799, 0.6247, 0.8939], ["H", "2i", 0.2963, 0.8741, 0.8751], ["H", "2i", 0.2997, 0.3564, 0.0654], ["H", "2i", 0.3186, 0.9167, 0.3764], ["H", "2i", 0.3592, 0.8677, 0.5712], ["O", "2i", 0.126, 0.3112, 0.8504], ["O", "2i", 0.4507, 0.0852, 0.8534], ["O", "2i", 0.4729, 0.3887, 0.9039], ["N", "2i", 0.1116, 0.0404, 0.0986], ["N", "2i", 0.1427, 0.358, 0.1014], ["N", "2i", 0.2031, 0.7593, 0.8841], ["S", "2i", 0.3695, 0.2893, 0.8378]], "relaxed_in": "r²SCAN+rVV10", "starting_structure": "a measured one from the Crystallography Open Database"}, "ground_state": {"method": "r²SCAN+rVV10", "program": "dft", "energy_above_hull_meV_per_atom": 139, "magnetic_order": "none"}, "notes_on_the_results": {"notes": ["Every transition is moved up by 0.66 eV, which makes the least direct gap 3.82 eV, as in HSE06. That is also its band gap, to within 0.02 eV.", "The transition across r²SCAN+rVV10's least direct gap, at the zone-boundary point k = (0.5, 0, 0.5), is weak: its Kane energy 2|p|²/m is 0.75 eV, as a mean over polarisations. The first transition at that point whose mean Kane energy is 1 eV or more lies 0.78 eV higher.", "Some polarisation reaches 1 per μm at 3.82 eV, and each has done so by 5.08 eV. But they don't all reach it at once until 5.47 eV.", "Up to 11 eV, the mean ε₂, smoothed by 0.1 eV, has 5 peaks, of which the lowest in energy and the most prominent are 1.2 at 4.0 eV, 6.1 at 4.8 eV, 4.1 at 6.1 eV and 2.6 at 7.3 eV."]}, "run_times": {"this_property": ["HSE06 single point with band energies (56 atoms, 12 k-points, bands at 6 k-points): 43 s on 16 vCPUs (Intel Xeon).", "r²SCAN+rVV10 single point with independent-particle optics (56 atoms, 40 k-points, 20-point k-mesh for the optics, 220 bands, k·p interpolation between the k-points): 40 s on 16 vCPUs (Intel Xeon).", "r²SCAN+rVV10 single point with independent-particle optics (56 atoms, 40 k-points, 1 k-point for the optics, 78 empty bands): 38 s on 16 vCPUs (Intel Xeon).", "Together these used 32 vCPU-minutes."]}}